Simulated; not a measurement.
{"formula": "Rb2SrTa2O7", "space_group": "I4/mmm", "property": "relaxed structure and formation energy", "method": {"name": "r²SCAN", "program": "dft", "known_error": "On oxides and halides in our tests, it missed measured formation enthalpies by 0.07 eV per atom and volumes by 1% on average. Its competing phases and elements may have used any of our builds. Put on one zero, their energies agreed within 0.13 meV per atom in nine of ten, but about one magnetic run in fifty ended in another state."}, "notes": ["A learned potential took the relaxation's first steps, and DFT finished it. No distortion of lower symmetry was looked for, except any that an order of spins or orbitals brings, so the crystal may be unstable against one.", "The values with spin–orbit coupling rest on a further run, with no atom moved. All the others leave it out.", "The hull is built from a list of measured and predicted phases of these elements, in the same method. Most of those were relaxed by a learned potential and then loosely by DFT, which in a few left the potential's cell as it was.", "In our tests the cohesive energies of 22 transition metals missed by 0.4 eV per atom on average, and a compound carries its elements' errors in proportion.", "A label such as O1 counts that element's sites, in the structure's order.", "The formation energy is relative to bcc Rb, fcc Sr (ferromagnetic in r²SCAN, unlike the real metal; the moments lower that metal by about 8 meV per Sr atom), bcc Ta and O₂ molecules.", "Our list of phases has no other structure of this formula, so none was compared.", "The gap in r²SCAN is typically 20 to 30% too narrow, by our tests."], "values": {"formation_energy_eV_per_atom": -2.983, "energy_above_hull_meV_per_atom": 0, "cohesive_energy_eV_per_atom": 6.24, "band_gap_eV": 2.61, "gap_is_direct": false, "least_direct_gap_eV": 3.11, "density_g_per_cm3": 6.74, "volume_Å3_per_atom": 15.04, "magnetic_order": "none", "formation_energy_with_spin_orbit_eV_per_atom": -2.98, "band_gap_with_spin_orbit_eV": 2.6, "least_direct_gap_with_spin_orbit_eV": 3.04, "dimensions_of_bonding": 3, "is_polar": false, "nearest_neighbours_Å": {"Ta–O": 1.85, "Sr–O": 2.76, "Rb–O": 2.86}, "neighbours": {"Rb": "9 O (4 at 2.86, 1 at 2.98 and 4 at 3.17 Å)", "Sr": "12 O (8 at 2.76 and 4 at 2.83 Å) [SrO₁₂ cuboctahedron]", "Ta": "6 O (1 at 1.85, 4 at 2.01 and 1 at 2.09 Å) [TaO₆ octahedron, uneven bonds, angles 85 to 95°]", "O1": "2 Ta at 2.09 Å (180° apart) and 4 Sr at 2.83 Å", "O2": "1 Ta at 1.85 Å and 5 Rb (4 at 2.86 and 1 at 2.98 Å)", "O3": "2 Ta at 2.01 Å (169° apart), 2 Sr at 2.76 Å and 2 Rb at 3.17 Å"}, "shortest_distances_of_other_pairs_Å": {"Sr–Ta": 3.52, "Rb–Ta": 3.62, "Rb–Rb": 3.82, "Sr–Sr": 4.0, "Ta–Ta": 4.0}, "lowest_mixture_of_other_formulas": [{"formula": "Rb8Ta6O19", "space_group": "I4/m", "share_of_atoms": 0.44, "formation_energy_eV_per_atom": -2.759, "structure_is_from": "the Materials Project"}, {"formula": "Sr5Ta4O15", "space_group": "P-3c1", "share_of_atoms": 0.4, "formation_energy_eV_per_atom": -3.329, "structure_is_from": "the Materials Project"}, {"formula": "Rb3TaO4", "space_group": "Pnma", "share_of_atoms": 0.16, "formation_energy_eV_per_atom": -2.416, "structure_is_from": "Alexandria"}], "energy_above_that_mixture_meV_per_atom": -51}, "structure": {"cell": {"a": 3.999, "c": 22.572}, "sites": [["Rb", "4e", 0, 0, 0.193], ["Sr", "2a", 0, 0, 0], ["Ta", "4e", 0, 0, 0.4073], ["O", "2b", 0, 0, 0.5], ["O", "4e", 0, 0, 0.3251], ["O", "8g", 0, 0.5, 0.0843]], "relaxed_in": "r²SCAN", "before_relaxation": {"source": "a calculated one, made by putting other elements into a structure from the Materials Project or the Crystallography Open Database and relaxing it with the learned potential PET-OMat", "space_group": "I4/mmm", "cell": {"a": 4.034, "c": 22.937}, "sites": [["Rb", "4e", 0, 0, 0.192], ["Sr", "2a", 0, 0, 0], ["Ta", "4e", 0, 0, 0.408], ["O", "2b", 0, 0, 0.5], ["O", "4e", 0, 0, 0.3262], ["O", "8g", 0, 0.5, 0.0838]]}}, "notes_on_the_results": {"notes": ["Through its 12 O, Sr shares faces with 4 Sr and 8 Ta, and corners with 4 Sr. Through its 6 O, Ta shares faces with 4 Sr, and corners with 5 Ta (Ta–O–Ta 169 to 180°). That count leaves out Rb.", "The relaxed crystal is itself among the listed phases, one from OQMD.", "No moments survive from a start with parallel spins.", "The band gap is indirect, from the zone-boundary point k = (0.5, 0.5, 0) to Γ. The least direct gap lies at Γ. Here k is in the reciprocal axes of the conventional cell."]}, "run_times": {"relaxation_and_ground_state": ["The learned potential PET-MAD, first guess at the structure, which DFT may not use (12 atoms): 7 s on 4 vCPUs (AMD EPYC).", "r²SCAN single point, 3 runs (12 atoms): from 9 s (200 k-points) to 11 s (49 k-points, spin-polarised) on 4 vCPUs, summing to 29 s.", "r²SCAN relaxation (12 atoms, 49 k-points, 6 steps): 11 s on 4 vCPUs (Intel Xeon).", "r²SCAN single point with band energies, 2 runs (12 atoms, 49 k-points): 8 s (bands at 15 k-points) and 18 s (bands at 51 k-points) on 4 vCPUs.", "r²SCAN+SOC single point with band energies (12 atoms, 49 k-points, bands at 9 k-points): 22 s on 4 vCPUs (Intel Xeon).", "Together these used 6.3 vCPU-minutes."]}}